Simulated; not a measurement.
{"formula": "RbK3Np2Te6", "space_group": "C2/m", "property": "effective masses", "method": {"name": "r²SCAN+rVV10 without spin–orbit coupling or phonons, as the bare bands' conductivity masses, averaged over each edge's carriers at 300 K", "program": "The DFT code and BoltzTraP2 26.3.1", "known_error": "We have no test on magnets or on bands as narrow as its electrons', whose masses depend strongly on the functional, and whose real carriers often hop as small polarons."}, "notes": ["A carrier's mass is the harmonic mean over directions.", "The distance to the next band is the least at one k-point, among the states within 0.1 eV of the edge.", "The masses are averaged over magnetic domains.", "The moments are held in their order, which a real crystal may have lost at 300 K. Another order, even of nearly the same energy, can halve or double a heavy mass.", "Values are capped at 50 mₑ. A heavier mass is only rough, and the interpolation's noise can make it far too light.", "In reality an actinide's 5f bands are much changed by spin–orbit coupling and by correlation, which are left out, so the figures for any edge that is made of them are only a rough guide.", "The remaining notes are on the crystal's structure and ground state.", "A partly filled 5f shell has several states in r²SCAN, and a calculation can end in one that is up to 0.1 eV per atom above the lowest, with another gap and another ranking of the magnetic orders.", "The ground state's moments on neptunium are the spins alone, without the orbital moments that spin–orbit coupling brings. The real moments on neptunium, and their order, may be quite different, or they may vanish.", "With moments on an open 5f shell, the gap in r²SCAN+rVV10 was typically one to two thirds of HSE06's in our tests, both without spin–orbit coupling, which may narrow them.", "With spin–orbit coupling a gap in r²SCAN+rVV10 is usually too narrow, so it needn't be nearer the real one than the gap without.", "r²SCAN+rVV10 can choose the wrong magnetic order, or give one to a crystal that really has none."], "caution": "Some of these results are doubtful; see the notes after them.", "values": {"electron_mass_mₑ": "over 50", "electron_masses_by_direction_mₑ": {"along b": "over 50", "at 16° from [101]": "over 50", "at 24° from [10−1]": "over 50"}, "electron_density_of_states_mass_mₑ": 13, "effective_density_of_conduction_states_at_300_K_per_cm3": 1.1e+21, "distance_to_the_next_conduction_band_of_its_spin_eV": 0.09, "hole_mass_mₑ": 1.3, "hole_masses_by_direction_mₑ": {"along b": 0.51, "along c": 3.1, "normal to the bc plane": "over 50"}, "hole_density_of_states_mass_mₑ": 2.8, "effective_density_of_valence_states_at_300_K_per_cm3": 1.2e+20, "distance_to_the_next_valence_band_of_its_spin_eV": 0.04}, "structure": {"cell": {"a": 20.808, "b": 4.604, "c": 9.911, "beta": 104.35}, "sites": [["Rb", "2a", 0, 0, 0], ["K", "2c", 0, 0, 0.5], ["K", "4i", 0.3466, 0, 0.1637], ["Np", "4i", 0.3308, 0, 0.6643], ["Te", "4i", 0.1771, 0, 0.132], ["Te", "4i", 0.1764, 0, 0.5582], ["Te", "4i", 0.4754, 0, 0.7271]], "relaxed_in": "r²SCAN+rVV10", "starting_structure": "a calculated one from the Alexandria database"}, "ground_state": {"method": "r²SCAN+rVV10", "program": "dft", "energy_above_hull_meV_per_atom": 55, "magnetic_order": "antiferromagnetic"}, "notes_on_the_results": {"notes": ["Electrons: 64 mₑ along b, 93 at 16° from [101] and 110 at 24° from [10−1], with a harmonic mean of 85. Their density-of-states mass, with all bands and valleys, is 12.5 mₑ. At the edge's own wavevector, the next band of its spin lies 0.18 eV higher. Among the states within 0.1 eV of the edge, that vertical distance falls to about 0.09 eV.", "Holes: 0.51 mₑ along b, 3.12 along c and 940 normal to the bc plane, with a harmonic mean of 1.32. Their density-of-states mass, with all bands and valleys, is 2.80 mₑ. At the edge's own wavevector, the next band of its spin lies 0.13 eV lower. Among the states within 0.1 eV of the edge, that vertical distance falls to about 0.04 eV.", "The gap of these bands, 0.52 eV, is well under HSE06's, 1.02, so their edges may be other states than the real ones, or have other shapes.", "The magnetic cell is twice as large as the crystal's primitive cell. That folds the bands, so the next band can be the same one, brought from another wavevector.", "The remaining notes are on the crystal's structure and ground state.", "Against the structure on which the magnetic orders were first compared, the lowest one's relaxation strains the crystal by up to 1.5%.", "The ground state's band edges weren't searched for again with spin–orbit coupling, so its gap with that may be too wide."]}, "run_times": {"this_property": ["r²SCAN+rVV10 single point with band energies, 5 runs (24 atoms, 96 k-points, spin-polarised): from 19 min (bands at 37 k-points) to 48 min (bands at 271 k-points) on 32 vCPUs (Intel Xeon), summing to 2.4 h.", "BoltzTraP2, band interpolation and Boltzmann transport (24 atoms, 22 bands, 543 irreducible k-points): 6 s on 4 vCPUs (AMD EPYC).", "Together these used 76 vCPU-hours."]}}